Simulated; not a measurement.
{"formula": "ZnIn2SnO6", "space_group": "R3", "property": "barrier to an ion's migration", "of": {"ion": "Zn", "charge": 2, "mechanism": "interstitial", "path": "the easiest that leads in all three directions"}, "method": {"name": "r²SCAN in a supercell, on paths from nudged elastic bands in the learned potential PET-MAD", "program": "The DFT code, with UPET 0.3.1 and ASE 3.30 for the paths", "known_error": "For insulators' own interstitials we have compared only four barriers with measurements, and plain r²SCAN was 0.2 to 0.4 eV too low for F in three fluorites, and 0.06 for Ag in AgBr; the highest of those barriers is about 1.0 eV."}, "notes": ["The barrier is the least energy, above the lowest form of one isolated interstitial, at which the hops that were found join into one network in three directions. The energy to make the interstitial, its binding to other defects, and zero-point motion are left out.", "The supercell has 80 atoms and repeats every 10.8 Å, with the crystal's lattice held. The interstitial is made by adding Zn²⁺, against a uniform background charge, so no polaron goes with it.", "The potential's own figures, the hops' lengths, the neighbours at the saddle and the size corrections come from structures that the learned potential PET-MAD relaxed and DFT didn't. The potential was trained on r²SCAN, and has no notion of charge.", "Each energy has its own size correction, for the strain between the defect and its periodic copies, which the potential finds in a cell of 320 atoms.", "The limiting hop is that of DFT's path, and needn't be the one that sets the potential's own barrier.", "The search follows a limited number of forms and hops, and can miss a lower path.", "Fixed settings of the search for hops, unless a run says otherwise: BFGS relaxes the defect's forms to 0.015 eV/Å or for 150 steps, whichever comes first. Each hop is first relaxed halfway along, in up to 5 of the roomiest ways past the atoms in between. Only hops that may bear on a barrier, and a few more, get a band, by one of those ways. Another way gets one only if its middle lies below that band's top, so a lower way can be missed. A band starts with 5 to 9 images between its ends, and has springs of 1 eV/Å² and the improved tangent. FIRE moves it to 0.3 eV/Å or for 25 steps, and then, with its top image climbing and looser limits for the others, to 0.04 eV/Å or for 80 steps. A band that passes a resting place is split there. A top image that hasn't settled is then moved on its own, by BFGS. A hop is given up if its ends relax to other places, if over 0.12 eV/Å is left on its top image, or if an atom jumps over 2.2 Å between images. In a larger cell BFGS relaxes each form and saddle to 0.01 eV/Å or for 110 steps, with a saddle kept from moving along its unstable mode, or along its band if none is found. It counts as lost there if its fastest atom's distance to one of its 4 nearest neighbours changes by over 0.3 Å. Any band still running 120 minutes into the search is stopped, and so is any relaxation at 180 minutes.", "Fixed settings of the denser bands in PET-MAD: up to 12 hops that still have no saddle, and may decide the easiest path or the barrier that was asked for, get such bands from two starts, and keep the lower. Those have 7 to 35 images between their ends, whatever number the run has set, and springs of 5 eV/Å². FIRE moves them whole for up to 250 steps, and only then do their top images climb, by BFGS. They are given up 220 minutes into the search, and in this potential the search's other two limits on time are 180 minutes longer than usual.", "Fixed settings of DFT's correction of a hop: it takes up to 10 quasi-Newton steps, which start from the potential's force constants and move no atom over 0.2 Å. They end once the next is predicted to change the energy by under 0.02 eV, or 0.06 after the last that is allowed, and that change is added. A saddle whose first forces reach 0.15 eV/Å (rms) is also tested by a step off it, if any step is left.", "The values leave out spin–orbit coupling.", "The remaining notes are on the crystal's structure and ground state.", "The gap of an oxide of Zn, Cd, In or tetravalent Sn in r²SCAN is often half the real one."], "values": {"barrier_in_all_three_directions_eV": 1.95, "hops_calculated_in_DFT": [{"between": "form A and form B", "length_Å": 4.13, "saddle_above_the_lowest_form_eV": 1.95}, {"between": "form A and form B", "atoms_move_by_Å": [5.1, 1.73], "saddle_above_the_lowest_form_eV": 1.96}, {"between": "form B and form B", "length_Å": 5.7, "direction": "along ⟨−1 1 1⟩", "saddle_above_the_lowest_form_eV": 1.96}, {"between": "form A and form B", "atoms_move_in_step": false, "atoms_move_by_Å": [4.36, 3.13], "saddle_above_the_lowest_form_eV": 1.96}, {"between": "form A and form A", "atoms_move_in_step": false, "atoms_move_by_Å": [4.36, 1.73], "saddle_above_the_lowest_form_eV": 1.96}], "neighbours_of_the_moving_ion": {"at_the_limiting_saddle": "2 O at 1.83 Å, 3 more O at 2.15 to 2.52 Å and 2 In at 2.61 to 2.82 Å", "nearest_other_atom_there": "Sn at 2.69 Å", "nearest_O_there_had_they_not_moved": "1.49 to 1.68 Å"}, "size_correction_in_the_barrier_eV": 0.07, "by_the_learned_potential_alone": {"barrier_in_all_three_directions_eV": 1.96, "energies_along_the_limiting_hop_without_size_correction_eV": [0.0, 1.12, 1.9, 1.03, 0.19, 0.27, 0.42, 0.23, 0.0, 0.82, 1.47, 0.99, 1.34, 1.2, 0.84, 0.18], "limiting_hop_bows_by_Å": 2.8}}, "structure": {"cell": {"a": 5.398, "c": 14.326}, "sites": [["Zn", "3a", 0, 0, 0], ["In", "3a", 0, 0, 0.2199], ["In", "3a", 0, 0, 0.7235], ["Sn", "3a", 0, 0, 0.5121], ["O", "9b", 0.012, 0.7118, 0.6112], ["O", "9b", 0.0198, 0.3137, 0.1135]], "relaxed_in": "r²SCAN", "starting_structure": "a calculated one from the Alexandria database"}, "ground_state": {"method": "r²SCAN", "program": "dft", "energy_above_hull_meV_per_atom": 40, "magnetic_order": "none"}, "notes_on_the_results": {"notes": ["As the potential relaxes it, without DFT, the interstitial can rest in several forms. Form A is at (0.33, 0.67, 0.55), with 6 O at 2.04 to 2.22 Å, 1 In at 2.55 Å and 1 Zn at 2.35 Å. Form B, which is 0.26 eV higher, is at (0.00, 0.00, 0.36), with 6 O at 2.10 to 2.15 Å, 1 In at 2.53 Å and 1 Sn at 2.61 Å.", "The path passes a resting place that DFT didn't calculate, and that the potential, on a structure that it alone relaxed, puts within 0.19 eV of the lowest form. If DFT had it lower than that form, the barrier would be higher by the difference. For the lowest interstitial, the limiting saddle and the other saddles, DFT's energy is that of a structure which the potential relaxed and DFT didn't, since DFT's forces on it were already small. The path also needs 1 other kind of hop, with a lower saddle, which this calculation left to the potential. As the potential relaxes it, the path of the 1.95 eV hop bows 2.8 Å, so there may be other ways between its ends, which weren't followed.", "In the potential, and before any correction for the cell's size, the limiting hop has a resting place on the way, 1.90 eV below the saddle.", "On the potential's interstitial and saddle, r²SCAN found forces of 0.06 eV/Å (rms), for which the change from relaxing, under 0.02 eV, was only estimated.", "Of 11 candidate hops, the potential has a finished band for each. With no correction for the cell's size, it has the limiting hop's top at 1.90 eV. The lowest hops that this calculation left to the potential are one from form B to form B, of 5.40 Å along a, with its top at 1.30 eV by a path that bows 2.2 Å; one from form A to form B, in which 2 atoms move together, by 3.13 and 1.73 Å, at 1.32 eV; one from form B to form B, in which 2 atoms move together, by 3.14 and 3.13 Å, at 1.38 eV.", "The easiest path, which crosses the crystal in the ab plane, takes 1.38 eV, by a calculation that rests partly on structures which only the potential relaxed. As the potential relaxes it, the path of the 1.38 eV hop bows 2.2 Å, so there may be other ways between its ends, which weren't followed.", "In the supercell the potential has 1.30 eV for the saddle that limits its own easiest path, and on the same structures, with no atom moved, a second potential, PET-OMat, has 1.33 eV."]}, "run_times": {"this_property": ["The learned potential PET-MAD, relaxations and nudged elastic bands for an interstitial's hops, then single points of the smaller cell in PET-OMat (81 atoms, at least 11 paths, minima and saddles relaxed again with 321 atoms): 3.1 h on 16 vCPUs (AMD EPYC).", "The learned potential PET-MAD, finite-difference Hessian to precondition DFT's steps, 6 runs (81 atoms): 61 to 85 s each on 4 vCPUs (AMD EPYC), summing to 7.0 min.", "r²SCAN single point, 6 runs (81 atoms, 1 k-point, charged cell): 21 to 26 s each on 4 vCPUs (AMD EPYC), summing to 2.4 min.", "Together these used 50 vCPU-hours."]}}